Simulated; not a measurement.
{"formula": "La2Au2Zn", "space_group": "C2/m", "property": "orbital make-up of the electronic states", "method": {"name": "r²SCAN, with Löwdin's projections of the states", "program": "our DFT code", "known_error": "In our tests on 61 crystals, our DFT code and VASP agreed within 0.05 eV on a centre and 1 point on a share nine times in ten, but another choice of orbitals often changes a share by 10 to 60% of itself, and typically moves a centre by 0.1 eV, or by 0.3 for an early metal's d and 0.7 for a metal's p."}, "notes": ["Our DFT code projects the states on free atoms' orbitals, made orthogonal by Löwdin's method, and our own script averages over energy, so counts and shares are approximate.", "A shell's centre is the mean energy of the middle 80% of its filled states, over all its element's atoms, and its marks are the means around their 10% and 90% points. Its count includes its share of the bonds, so a formally empty shell has one too.", "In our tests against measurement (in arXiv:1505.05245 and arXiv:2007.11150), r²SCAN put the d states of Zn and Cd 1.6 to 3.2 eV too high.", "Energies are from the Fermi level, and states are counted down to −12 eV, or −17 for La 5d and Zn 3d. A shell may have gaps between its marks, so its centre is a mean and needn't be a level. Weight in a distant band can pull a mark far out, and the centre too.", "Densities of states are of both spins, and are converged to about 5%, except beside narrow peaks and in dips. Those at the Fermi level are averaged over about 0.1 eV, so beside a steep edge they take in its tail.", "The rest of the states lies in shells that aren't named, such as most elements' outer s, or in no orbital, as between the atoms. Most metals' empty p shells aren't projected on, so their neighbours' counts and shares take in part of that weight.", "The d shell of La is wide enough to take in part of the neighbours' states, so its weight in the filled states and at the Fermi level can be too high.", "The f shell of La is empty in the free atom, so its count is mixed in from other states, and its weight in the filled states and at the Fermi level depends much on the projection.", "These states are calculated without spin–orbit coupling, which would split Au 5d."], "structure": {"cell": {"a": 11.028, "b": 4.511, "c": 11.294, "beta": 117.26}, "sites": [["La", "4i", 0.0194, 0, 0.3456], ["La", "4i", 0.1884, 0, 0.1115], ["Au", "4i", 0.3508, 0, 0.4279], ["Au", "4i", 0.4767, 0, 0.1196], ["Zn", "4i", 0.278, 0, 0.653]], "relaxed_in": "r²SCAN", "starting_structure": "a calculated one from the Alexandria database"}, "values": {"filled_shells": {"La 5d": {"electrons_per_atom": 2.3, "centre_eV": -2.16, "lower_mark_eV": -5.7, "upper_mark_eV": -0.2}, "La 4f": {"electrons_per_atom": 0.2, "centre_eV": -1.93, "lower_mark_eV": -5.3, "upper_mark_eV": -0.1}, "Au 5d": {"electrons_per_atom": 9.6, "centre_eV": -4.95, "lower_mark_eV": -5.8, "upper_mark_eV": -4.2}, "Zn 3d": {"electrons_per_atom": 9.9, "centre_eV": -7.52, "lower_mark_eV": -7.7, "upper_mark_eV": -7.0}}, "states_at_the_fermi_level_per_eV_per_atom": 0.87, "mean_states_per_eV_per_atom_in_ranges_from_the_fermi_level": {"−1.5 to 0 eV": 0.57, "−0.3 to 0 eV": 0.79, "0 to 0.3 eV": 0.8, "0 to 1.5 eV": 0.95}, "shares_at_the_fermi_level_percent": {"La 5d": 61, "La 4f": 7, "Au 5d": 3, "the rest": 29}, "states_at_the_fermi_level_per_eV_per_atom_of_its_element": {"La 5d": 1.32, "La 4f": 0.16, "Au 5d": 0.064, "Zn 3d": 0.008}}, "ground_state": {"method": "r²SCAN", "program": "our DFT code", "energy_above_hull_meV_per_atom": 40, "magnetic_order": "none"}, "notes_on_the_results": {"notes": ["Within 1.5 eV of the Fermi level the density of states, per eV and atom and averaged over about 0.1 eV, is highest (1.19) at +0.65 eV. It stays above half of that from −0.78 to +1.38 eV. Within 1.5 eV of the Fermi level it is lowest (0.30) at the lower end of that range."]}, "run_times": {"this_property": ["Our DFT code, r²SCAN single point with density of states (10 atoms, 9×9×9 k-mesh, 16×16×16 k-mesh for the density of states): 1.8 min on 16 vCPUs (AMD EPYC)."]}}